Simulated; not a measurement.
{"formula": "Sm2SiO4Se", "space_group": "Pbcm", "property": "orbital make-up of the electronic states", "method": {"name": "r²SCAN, with Löwdin's projections of the states", "program": "our DFT code", "known_error": "In our tests on 61 crystals, our DFT code and VASP agreed within 0.05 eV on a centre and 1 point on a share nine times in ten, but another choice of orbitals often changes a share by 10 to 60% of itself, and typically moves a centre by 0.1 eV, or by 0.3 for an early metal's d and 0.7 for a metal's p."}, "notes": ["Our DFT code projects the states on free atoms' orbitals, made orthogonal by Löwdin's method, and our own script averages over energy, so counts and shares are approximate.", "A shell's centre is the mean energy of the middle 80% of its filled states, over all its element's atoms, and its marks are the means around their 10% and 90% points. Its count includes its share of the bonds, so a formally empty shell has one too.", "What a shell has below the lowest energy that is counted, as in the 2s bands of N, O and F, is left out, so its count can be short.", "Energies are from the valence-band top, and states are counted down to −12 eV. A shell may have gaps between its marks, so its centre is a mean and needn't be a level. Weight in a distant band can pull a mark far out, and the centre too.", "The shares of the highest filled and the lowest empty state are means over any states that are degenerate with them. Those within 0.3 eV can differ, since a flatter band nearby can outweigh that state.", "The rest of the states lies in shells that aren't named, such as most elements' outer s, or in no orbital, as between the atoms. Most metals' empty p shells aren't projected on, so their neighbours' counts and shares take in part of that weight.", "The d shell of Sm is wide enough to take in part of the neighbours' states, so its weight in the filled states can be too high.", "These states are calculated without spin–orbit coupling, which would split Se 4p.", "The remaining notes are on the crystal's structure and ground state.", "Sm is calculated as trivalent, with its 4f electrons held in the core, so their moment and levels are left out. Its PAW file is pslibrary's, regenerated with an added f projector that was set by agreement with VASP.", "Sm's empty 4f level may really lie below the conduction band, and narrow the gap.", "The gap in r²SCAN is usually too narrow, unless a real 4f level lies inside it."], "structure": {"cell": {"a": 6.123, "b": 7.093, "c": 10.937}, "sites": [["Sm", "4c", 0.1079, 0.25, 0], ["Sm", "4d", 0.3705, 0.5332, 0.25], ["Si", "4c", 0.612, 0.25, 0], ["O", "8e", 0.2285, 0.573, 0.0323], ["O", "8e", 0.449, 0.2362, 0.6185], ["Se", "4d", 0.0773, 0.8842, 0.25]], "relaxed_in": "r²SCAN", "starting_structure": "a calculated one from the Materials Project"}, "values": {"filled_shells": {"Sm 5d": {"electrons_per_atom": 1.3, "centre_eV": -4.47, "lower_mark_eV": -8.3, "upper_mark_eV": -1.5}, "Si 3p": {"electrons_per_atom": 0.9, "centre_eV": -6.56, "lower_mark_eV": -7.1, "upper_mark_eV": -5.3}, "O 2p": {"electrons_per_atom": 5.0, "centre_eV": -4.96, "lower_mark_eV": -7.3, "upper_mark_eV": -3.4}, "Se 4p": {"electrons_per_atom": 4.8, "centre_eV": -1.58, "lower_mark_eV": -3.1, "upper_mark_eV": -0.6}}, "shares_within_0.3_eV_of_the_valence_band_top_percent": {"Se 4p": 85, "Sm 5d": 9, "O 2p": 3, "the rest": 3}, "shares_within_0.3_eV_of_the_conduction_band_bottom_percent": {"Sm 5d": 81, "O 2p": 4, "Se 4p": 1, "Si 3p": 1, "the rest": 13}, "shares_of_the_highest_filled_state_percent": {"Se 4p": 84, "Sm 5d": 10, "O 2p": 4, "the rest": 2}, "shares_of_the_lowest_empty_state_percent": {"Sm 5d": 85, "O 2p": 4, "Se 4p": 1, "the rest": 9}}, "ground_state": {"method": "r²SCAN", "program": "our DFT code", "energy_above_hull_meV_per_atom": 0, "magnetic_order_without_4f_moments": "none"}, "run_times": {"this_property": ["Our DFT code, r²SCAN single point with density of states (32 atoms, 48 k-points, 360-point k-mesh for the density of states): 67 s on 16 vCPUs (AMD EPYC)."]}}